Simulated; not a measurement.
{"formula": "Ca3Cu", "space_group": "P4/mmm", "property": "relaxed structure and formation energy", "method": {"name": "r²SCAN", "program": "dft", "known_error": "On alloys and other crystals with few anions or none in our tests, it missed measured formation enthalpies by 0.05 eV per atom and volumes by 1.5% on average. Its competing phases and elements may have used any of our builds. Put on one zero, their energies agreed within 0.13 meV per atom in nine of ten, but about one magnetic run in fifty ended in another state."}, "notes": ["A learned potential took the relaxation's first steps, and DFT finished it. No distortion of lower symmetry was looked for, except any that an order of spins or orbitals brings, so the crystal may be unstable against one.", "The hull is built from a list of measured and predicted phases of these elements, in the same method. Most of those were relaxed by a learned potential and then loosely by DFT, which in a few left the potential's cell as it was.", "In our tests the cohesive energies of 22 transition metals missed by 0.4 eV per atom on average, and a compound carries its elements' errors in proportion.", "The states at the Fermi level are averaged over about 0.1 eV.", "A label such as Ca1 counts that element's sites, in the structure's order.", "The formation energy is relative to fcc Ca and fcc Cu."], "values": {"formation_energy_eV_per_atom": 0.007, "energy_above_hull_meV_per_atom": 70, "cohesive_energy_eV_per_atom": 2.53, "band_gap_eV": 0.0, "states_at_fermi_level_per_eV_per_atom": 0.93, "unenhanced_sommerfeld_coefficient_mJ_per_K2_per_mol_of_atoms": 2.18, "density_g_per_cm3": 2.4, "volume_Å3_per_atom": 31.8, "magnetic_order": "none", "dimensions_of_bonding": 3, "is_polar": false, "nearest_neighbours_Å": {"Ca–Cu": 3.09, "Ca–Ca": 3.41}, "neighbours": {"Ca1": "12 Ca (4 at 3.65 and 8 at 4.01 Å) [cuboctahedron]", "Ca2": "4 Cu at 3.09 Å and 9 Ca (1 at 3.41, 4 at 3.65 and 4 at 4.01 Å)", "Cu": "8 Ca at 3.09 Å [cube]"}, "shortest_distances_of_other_pairs_Å": {"Cu–Cu": 3.65}, "lowest_mixture_of_other_formulas": [{"formula": "Ca2Cu", "space_group": "Pnma", "share_of_atoms": 0.75, "formation_energy_eV_per_atom": -0.084, "structure_is_from": "the Materials Project"}, {"formula": "Ca", "share_of_atoms": 0.25}], "energy_above_that_mixture_meV_per_atom": 70}, "structure": {"cell": {"a": 3.649, "c": 9.55}, "sites": [["Ca", "1a", 0, 0, 0], ["Ca", "2h", 0.5, 0.5, 0.3215], ["Cu", "1b", 0, 0, 0.5]], "relaxed_in": "r²SCAN", "before_relaxation": {"source": "a calculated one from the Alexandria database", "space_group": "P4/mmm", "cell": {"a": 3.69, "c": 9.302}, "sites": [["Ca", "1a", 0, 0, 0], ["Ca", "2h", 0.5, 0.5, 0.3171], ["Cu", "1b", 0, 0, 0.5]]}}, "notes_on_the_results": {"notes": ["Another structure of this formula, one built by analogy with a form of Ca₃Au, in space group Pnma, lies 40 meV per atom below the crystal. That structure has a formation energy of −0.033 eV per atom and 32.8 Å³ per atom, and is listed with 16 atoms in its primitive cell. On its own mesh of k-points, that structure's gap is zero in r²SCAN.", "No moments survive from a start with parallel spins."]}, "run_times": {"relaxation_and_ground_state": ["The learned potential PET-MAD, first guess at the structure, which DFT may not use (4 atoms): 14 s on 4 vCPUs (AMD EPYC).", "r²SCAN single point, 3 runs (4 atoms): from 8 s (256 k-points, light settings) to 14 s (256 k-points, spin-polarised, light settings) on 4 vCPUs (Intel Xeon), summing to 34 s.", "r²SCAN relaxation (4 atoms, 300 k-points, 6 steps): 10 s on 4 vCPUs (Intel Xeon).", "r²SCAN relaxation (4 atoms, 1,620 k-points, 5 steps): 18 s on 16 vCPUs (Intel Xeon).", "r²SCAN single point with band energies (4 atoms, 384 k-points, bands at 178 k-points): 15 s on 4 vCPUs (Intel Xeon).", "Together these used 9.7 vCPU-minutes."]}}